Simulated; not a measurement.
{"formula": "MnNi12Cu3", "space_group": "P4/mmm", "property": "magnetic ground state among collinear orders", "method": {"name": "r²SCAN", "program": "dft", "known_error": "On metals of V to Ni other than oxides and halides in our tests, it told rightly whether a magnet has a net moment or is an antiferromagnet in 82 of 96, made strong magnets' net moments 14% too large on average, and gave moments to 13 of 22 that have no magnetic order. Its competing phases and elements may have used any of our builds. Put on one zero, their energies agreed within 0.13 meV per atom in nine of ten, but about one magnetic run in fifty ended in another state."}, "notes": ["The moments are spins alone, and a site's is that within a sphere whose radius is about 0.4 of its atom's shortest bond.", "A label such as Ni1 counts that element's sites, in the structure's order.", "Moments that are too large can reverse the polarisation's sign, as they do in iron.", "In our tests r²SCAN made most magnetic metals' net moments too large, a few by over half. A weak moment can be several times too large, and even a large one may not be real."], "caution": "Some of these results are doubtful; see the notes after them.", "values": {"magnetic_order": "ferromagnetic", "kind_of_order_is_decided_in_this_method": false, "net_moment_μB_per_formula_unit": 10.8, "magnetisation_T": 0.73, "site_moments_μB": {"Mn": 3.5, "Ni1": 0.77, "Ni2": 0.59, "Ni3": 0.65, "Ni4": 0.69, "Ni5": 0.61, "Cu1": 0.04}, "spin_polarisation_at_fermi_level_percent": -69, "list_of_orders": [{"order": "parallel spins", "energy_meV_per_magnetic_atom": 0}, {"order": "spins opposed in none of the Mn–Mn pairs at 3.51 Å, none at 4.96 Å and half at 14.04 Å", "energy_meV_per_magnetic_atom": 4.9}, {"order": "spins opposed in none of the Mn–Mn pairs at 3.51 Å, none at 4.96 Å and all at 14.04 Å", "energy_meV_per_magnetic_atom": 6.2}, {"order": "spins opposed in all of the Mn–Mn pairs at 3.51 Å, none at 4.96 Å and none at 14.04 Å", "energy_meV_per_magnetic_atom": 32}]}, "structure": {"cell": {"a": 3.51, "c": 14.04}, "sites": [["Mn", "1a", 0, 0, 0], ["Ni", "1c", 0.5, 0.5, 0], ["Ni", "1d", 0.5, 0.5, 0.5], ["Ni", "2h", 0.5, 0.5, 0.2514], ["Ni", "4i", 0, 0.5, 0.1276], ["Ni", "4i", 0, 0.5, 0.3761], ["Cu", "1b", 0, 0, 0.5], ["Cu", "2g", 0, 0, 0.2524]], "relaxed_in": "r²SCAN", "starting_structure": "a calculated one from the Alexandria database"}, "ground_state": {"method": "r²SCAN", "program": "dft", "energy_above_hull_meV_per_atom": 42}, "notes_on_the_results": {"notes": ["By their coarse meshes of k-points, the list's energies can be several meV off.", "The polarisation is averaged over about 0.1 eV, and is negative since it favours the minority spin.", "The magnetic order is undecided, since the lowest states are too close to rank with confidence. One of them has a net moment of 0.6 μB per formula unit, and the values are for another.", "This is the lowest state found from nine collinear starts. The list's distances and energies, per Mn or Ni atom, are from rougher runs with fewer k-points, on the structure relaxed from parallel spins. With the two compared states relaxed and with the full k-points, the best other state of short period (spins opposed in none of the pairs at 3.51 Å, none at 4.96 Å and all at 14.04 Å) lies 8.8 meV per Mn or Ni atom higher. An order that turns over less often, as with two layers up and two down, or unevenly, as with one spin in four, lies closer to parallel spins, at +4.9 meV per Mn or Ni atom in the rougher runs, but isn't counted as the best other state. The list leaves out further states, from +32 up."]}}